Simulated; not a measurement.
{"formula": "Ca2Cu3Ga", "space_group": "P6_3/mmc", "property": "electric field gradients and quadrupole couplings", "method": {"name": "r²SCAN", "program": "dft", "known_error": "In our tests on 74 crystals, 83 quadrupole couplings of various elements lay typically 10% from the measured ones, and within 25% four times in five, though small ones can be far off."}, "notes": ["The gradients are for atoms at rest. Vzz is the tensor's principal value of largest size. A coupling is the size of eQVzz/h, for the isotope's tabulated quadrupole moment Q (Stone, IAEA, INDC(NDS)-0833, 2021)."], "caution": "Some of these results are doubtful; see the notes after them.", "structure": {"cell": {"a": 5.362, "c": 8.523}, "sites": [["Ca", "4f", "1/3", "2/3", 0.058], ["Cu", "6h", 0.834, 0.668, 0.25], ["Ga", "2a", 0, 0, 0]], "relaxed_in": "r²SCAN", "starting_structure": "a calculated one from the Alexandria database"}, "values": {"sites": {"Ca": {"Vzz_1e21_V_per_m2": 0.38, "asymmetry": 0.0, "isotope": "43Ca", "quadrupole_coupling_size_MHz": 0.378, "highest_NQR_line_MHz": 0.081}, "Cu": {"Vzz_1e21_V_per_m2": 2.8, "asymmetry": 0.94, "Vzz_axis": "at right angles to c", "isotope": "63Cu", "quadrupole_coupling_size_MHz": 14.9, "highest_NQR_line_MHz": 8.48}, "Ga": {"Vzz_1e21_V_per_m2": 2.31, "asymmetry": 0.0, "isotope": "69Ga", "quadrupole_coupling_size_MHz": 9.57, "highest_NQR_line_MHz": 4.78}}}, "ground_state": {"method": "r²SCAN", "program": "dft", "energy_above_hull_meV_per_atom": 38, "magnetic_order": "none"}, "notes_on_the_results": {"notes": ["By Löwdin's projections, Cu's d orbitals hold 9.75 electrons, and dxy + dx²−y² − (dxz + dyz)/2 − dz² is −0.01, with z along the axis of Vzz. These counts move charge from anions to cations, so they compare only between sites with like neighbours, and to about 0.03 electron. A positive imbalance makes Vzz more positive, but uneven p orbitals, which aren't counted, often outweigh it.", "At Ca and Ga, a coarser mesh of k-points may change the gradient by up to a quarter, or by 0.04 × 10²¹ V/m² where it is small.", "Where the asymmetry is near 1, Vzz's sign and axis say little."]}, "run_times": {"this_property": ["r²SCAN single point with electric field gradients (12 atoms, 1,152 k-points): 11 s on 16 vCPUs (AMD EPYC).", "r²SCAN single point with electric field gradients (12 atoms, 486 k-points): 20 s on 4 vCPUs (AMD EPYC).", "r²SCAN single point (12 atoms, 486 k-points): 29 s on 4 vCPUs (AMD EPYC).", "Together these used 6.2 vCPU-minutes."]}}